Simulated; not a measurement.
{"material": "amorphous HfO₂ on GaP", "family": "amorphous insulators on silicon, germanium and other cubic channels", "design": {"channel": "GaP", "host": "Hf", "guest": null, "share": 0.5, "nitrogen": 0}, "what": "one periodic stack of amorphous HfO₂ and GaP(001), with two interfaces", "formula": "Ga48Hf38O88P40", "method": "A stack is periodic, with two abrupt interfaces on GaP(001), and has no native oxide, interlayer, hydrogen or fixed charge. Both of the channel's faces end in Ga. The insulator has just enough extra anions to take the electrons of the faces' cut bonds. The insulator was melted and quenched between the faces by the learned potential PET-MAD, with every mass set to 25 u, under restraints that keep the channel whole, its back bonds free of anions, the anions apart and the film unpolarised. Then r²SCAN relaxed it for up to about eight steps at one k-point, with the channel's inner planes held, and lined up the two sides by the potentials at their atoms. The insulator's edges are medians over 6 cells of the glass alone, which PET-MAD quenched and r²SCAN relaxed. They are from PBE0 with 1/ε∞ of exact exchange, in one snapshot of PET-MAD's zero-point and 300 K vibrations. The channel's edges are HSE06's at r²SCAN's lattice, with the valence edge raised as spin–orbit coupling raises r²SCAN's. The code is our DFT code, but for the channel's lattice and spin–orbit shift and the glass's ε∞, which are VASP's.", "check_against_measurements": {"summary": "This method failed its check, against internal photoemission from one group on 12 channels and photoemission from seven groups on silicon. Between channels, a change in the insulator's conduction edge over the channel's valence edge was 0.68 eV off (root mean square), where 0.5 was allowed and predicting no change gives 0.70. A change of insulator was 0.69 eV off for electrons, against 0.64, and 0.87 for holes, against 0.92. Without silica, both were about twice as far off as predicting no change. Against internal photoemission, the conduction edges of insulators other than silica lay 0.5 eV too low on silicon, on average, and 0.5 eV too high on germanium. Barriers for holes were 0.7 eV too high on average, and Al₂O₃'s and HfO₂'s on silicon 0.9 to 2.3 eV too high. Nine of the alloy channels weren't compared, SiGe among them. The channel's gap, which the barrier for electrons subtracts, is unchecked, as are the density, the permittivity and the bonds.", "properties": {}}, "caveats": ["The potential feels no long-range field, and it sets where the ions near the interface end up, and so the interface's dipole. Melting eight pairs again in r²SCAN moved their mean barriers by up to 0.7 eV, and the standard errors leave that out.", "A stack has a gap if r²SCAN gives it over 0.3 eV at its one k-point. The others are averaged in, and the mean is unsound if they are the majority.", "By our own rule, a cell is partly crystallised if its cations' strongest Bragg peak is over half a perfect crystal's. Glassy ones have 0.15 to 0.4 of it, and some lie between.", "The hybrid's gaps of these glasses can miss those of real films by about 2 eV either way. Silica's is 9.9 eV against a measured 8.9 (Afanas'ev and Stesmans, 2000)."], "this_stack": {"electron_barrier_ev": 1.563, "hole_barrier_ev": 2.432, "r2scan_gap_at_one_k_point_ev": 1.579}, "mean_of_all_stacks": {"electron_barrier_ev": 1.672, "hole_barrier_ev": 2.322, "percent_with_a_gap": 100.0}, "partly_crystallised": false, "strongest_bragg_peak_of_the_cations": 0.25, "mean_atom_of_the_channel_faces": {"bonds_to_insulator_anions": 1.875, "bonds_to_insulator_cations": 0.0, "bonds_along_the_face": 0.0, "share_with_under_four_bonds": 0.125}, "largest_force_left_ev_angstrom": 0.085, "quench_ps": 13.8, "structure_from_learned_potential": {"lattice_angstrom": [[10.9, 0.0, 0.0], [0.0, 10.9, 0.0], [0.0, 0.0, 30.031]], "sites_fractional": [["Ga", 0.0152, 0.0263, 0.4512], ["Ga", 0.2278, 0.2522, 0.4613], ["Ga", 0.9517, 0.4629, 0.4635], ["Ga", 0.2806, 0.7506, 0.4644], ["Ga", 0.4686, 0.972, 0.4491], ["Ga", 0.7365, 0.2343, 0.4523], ["Ga", 0.5274, 0.5086, 0.4528], ["Ga", 0.712, 0.737, 0.4627], ["P", 0.1101, 0.3764, 0.4132], ["P", 0.3681, 0.1353, 0.4141], ["P", 0.1284, 0.8669, 0.4165], ["P", 0.378, 0.6208, 0.4109], ["P", 0.6292, 0.3699, 0.406], ["P", 0.8743, 0.1253, 0.4057], ["P", 0.6191, 0.8699, 0.4084], ["P", 0.8655, 0.6239, 0.4175], ["Ga", 0.0001, 0.2521, 0.3624], ["Ga", 0.2467, 0.999, 0.3666], ["Ga", 0.9986, 0.7462, 0.3684], ["Ga", 0.2463, 0.5, 0.3662], ["Ga", 0.4972, 0.2489, 0.364], ["Ga", 0.7469, 0.9957, 0.3632], ["Ga", 0.4957, 0.7453, 0.3629], ["Ga", 0.754, 0.5013, 0.3645], ["P", 0.125, 0.125, 0.3176], ["P", 0.375, 0.375, 0.3176], ["P", 0.125, 0.625, 0.3176], ["P", 0.375, 0.875, 0.3176], ["P", 0.625, 0.125, 0.3176], ["P", 0.875, 0.375, 0.3176], ["P", 0.625, 0.625, 0.3176], ["P", 0.875, 0.875, 0.3176], ["Ga", 0.0, 0.0, 0.2722], ["Ga", 0.25, 0.25, 0.2722], ["Ga", 0.0, 0.5, 0.2722], ["Ga", 0.25, 0.75, 0.2722], ["Ga", 0.5, 0.0, 0.2722], ["Ga", 0.75, 0.25, 0.2722], ["Ga", 0.5, 0.5, 0.2722], ["Ga", 0.75, 0.75, 0.2722], ["P", 0.125, 0.375, 0.2268], ["P", 0.375, 0.125, 0.2268], ["P", 0.125, 0.875, 0.2268], ["P", 0.375, 0.625, 0.2268], ["P", 0.625, 0.375, 0.2268], ["P", 0.875, 0.125, 0.2268], ["P", 0.625, 0.875, 0.2268], ["P", 0.875, 0.625, 0.2268], ["Ga", 0.0, 0.25, 0.1815], ["Ga", 0.25, 0.0, 0.1815], ["Ga", 0.0, 0.75, 0.1815], ["Ga", 0.25, 0.5, 0.1815], ["Ga", 0.5, 0.25, 0.1815], ["Ga", 0.75, 0.0, 0.1815], ["Ga", 0.5, 0.75, 0.1815], ["Ga", 0.75, 0.5, 0.1815], ["P", 0.125, 0.125, 0.1361], ["P", 0.375, 0.375, 0.1361], ["P", 0.125, 0.625, 0.1361], ["P", 0.375, 0.875, 0.1361], ["P", 0.625, 0.125, 0.1361], ["P", 0.875, 0.375, 0.1361], ["P", 0.625, 0.625, 0.1361], ["P", 0.875, 0.875, 0.1361], ["Ga", 0.005, 0.9956, 0.0895], ["Ga", 0.2567, 0.2445, 0.0908], ["Ga", 0.0047, 0.4954, 0.0908], ["Ga", 0.2505, 0.7521, 0.0918], ["Ga", 0.499, 0.0058, 0.0913], ["Ga", 0.7455, 0.2521, 0.089], ["Ga", 0.5042, 0.496, 0.0896], ["Ga", 0.7574, 0.7447, 0.0933], ["P", 0.1265, 0.3594, 0.0473], ["P", 0.3902, 0.138, 0.0416], ["P", 0.141, 0.881, 0.0427], ["P", 0.3704, 0.6199, 0.048], ["P", 0.6284, 0.3798, 0.0369], ["P", 0.8743, 0.1228, 0.0447], ["P", 0.6291, 0.8714, 0.0517], ["P", 0.8877, 0.6329, 0.0474], ["Ga", 0.9918, 0.25, 0.9985], ["Ga", 0.287, 0.9952, 0.9975], ["Ga", 0.0385, 0.7302, 0.0009], ["Ga", 0.2395, 0.4969, 0.0044], ["Ga", 0.4754, 0.2899, 0.9874], ["Ga", 0.7423, 0.9975, 0.0066], ["Ga", 0.4989, 0.7518, 0.0105], ["Ga", 0.7887, 0.491, 0.002], ["Hf", 0.3146, 0.4667, 0.641], ["O", 0.1438, 0.515, 0.6105], ["Hf", 0.9662, 0.8195, 0.8891], ["O", 0.0245, 0.2045, 0.7085], ["O", 0.2184, 0.0503, 0.5855], ["O", 0.2835, 0.7627, 0.6014], ["Hf", 0.495, 0.3719, 0.554], ["Hf", 0.6714, 0.1444, 0.7896], ["O", 0.5004, 0.4933, 0.7561], ["O", 0.5084, 0.2424, 0.9278], ["O", 0.924, 0.3993, 0.9821], ["O", 0.5683, 0.7729, 0.8763], ["O", 0.74, 0.4938, 0.8575], ["O", 0.012, 0.75, 0.6142], ["O", 0.7559, 0.2755, 0.6711], ["Hf", 0.457, 0.9177, 0.8207], ["O", 0.8407, 0.6324, 0.7746], ["O", 0.7291, 0.9509, 0.594], ["Hf", 0.7087, 0.1171, 0.6359], ["O", 0.0727, 0.1615, 0.8487], ["O", 0.3923, 0.866, 0.9815], ["Hf", 0.3507, 0.4754, 0.903], ["O", 0.318, 0.0881, 0.6875], ["O", 0.9603, 0.3754, 0.8719], ["O", 0.8757, 0.9914, 0.8837], ["O", 0.7694, 0.2653, 0.9231], ["O", 0.9976, 0.4796, 0.5235], ["Hf", 0.7589, 0.0136, 0.5287], ["Hf", 0.2503, 0.7024, 0.8202], ["Hf", 0.4547, 0.6635, 0.7367], ["O", 0.8794, 0.0478, 0.6532], ["Hf", 0.4876, 0.0045, 0.6999], ["O", 0.9685, 0.3949, 0.7808], ["O", 0.7645, 0.2083, 0.8418], ["O", 0.1348, 0.1195, 0.4843], ["Hf", 0.8628, 0.8686, 0.629], ["O", 0.2316, 0.3364, 0.5142], ["O", 0.6571, 0.9844, 0.6804], ["Hf", 0.8518, 0.3505, 0.5564], ["O", 0.9281, 0.0462, 0.5067], ["O", 0.4158, 0.2865, 0.736], ["O", 0.0918, 0.5841, 0.8099], ["Hf", 0.5787, 0.3476, 0.7001], ["Hf", 0.1323, 0.3351, 0.8417], ["O", 0.5107, 0.0359, 0.7656], ["O", 0.7972, 0.5615, 0.9461], ["O", 0.3319, 0.6388, 0.9274], ["O", 0.9566, 0.4711, 0.6988], ["O", 0.4481, 0.9577, 0.6294], ["O", 0.006, 0.2597, 0.5719], ["O", 0.4924, 0.9813, 0.8942], ["Hf", 0.6881, 0.9291, 0.8894], ["O", 0.3796, 0.8364, 0.7016], ["O", 0.5367, 0.1783, 0.6661], ["O", 0.7669, 0.1855, 0.5737], ["O", 0.8353, 0.3409, 0.4879], ["Hf", 0.9039, 0.5302, 0.8232], ["O", 0.5423, 0.4783, 0.9027], ["Hf", 0.0672, 0.1102, 0.5482], ["O", 0.5153, 0.4273, 0.6422], ["Hf", 0.4059, 0.3789, 0.7959], ["Hf", 0.1479, 0.8806, 0.6084], ["O", 0.5368, 0.2684, 0.8274], ["O", 0.8103, 0.6794, 0.6468], ["O", 0.3249, 0.049, 0.8389], ["O", 0.0994, 0.8424, 0.8447], ["O", 0.3851, 0.6186, 0.6726], ["Hf", 0.9949, 0.4939, 0.9268], ["O", 0.329, 0.817, 0.8646], ["O", 0.9943, 0.9608, 0.5829], ["O", 0.4776, 0.3893, 0.4918], ["O", 0.5677, 0.6997, 0.9575], ["O", 0.4495, 0.7439, 0.7963], ["O", 0.0607, 0.9262, 0.7562], ["O", 0.6111, 0.7476, 0.7225], ["O", 0.271, 0.8763, 0.7826], ["O", 0.8314, 0.1099, 0.7538], ["O", 0.578, 0.6801, 0.6111], ["O", 0.1975, 0.1389, 0.7674], ["O", 0.2129, 0.4305, 0.6999], ["Hf", 0.7748, 0.6853, 0.7154], ["O", 0.2789, 0.0759, 0.9439], ["Hf", 0.1818, 0.4957, 0.5392], ["O", 0.6968, 0.9906, 0.9513], ["O", 0.4726, 0.202, 0.5739], ["Hf", 0.8771, 0.3106, 0.7224], ["Hf", 0.6525, 0.3294, 0.8801], ["O", 0.692, 0.5135, 0.6929], ["Hf", 0.1055, 0.5189, 0.7432], ["O", 0.1608, 0.4416, 0.9014], ["Hf", 0.9085, 0.1788, 0.8907], ["Hf", 0.6802, 0.5372, 0.6247], ["Hf", 0.2371, 0.2377, 0.7143], ["Hf", 0.9489, 0.0217, 0.7146], ["O", 0.9656, 0.6255, 0.8814], ["O", 0.3448, 0.5361, 0.8373], ["O", 0.6442, 0.9837, 0.8278], ["O", 0.0789, 0.671, 0.7014], ["Hf", 0.189, 0.82, 0.7217], ["O", 0.3786, 0.8762, 0.4854], ["O", 0.2189, 0.6425, 0.5059], ["O", 0.8683, 0.8495, 0.6999], ["O", 0.289, 0.2823, 0.6432], ["O", 0.6192, 0.615, 0.485], ["O", 0.7516, 0.8487, 0.5056], ["O", 0.3502, 0.4019, 0.9702], ["Hf", 0.9926, 0.5792, 0.6414], ["Hf", 0.4242, 0.7944, 0.9191], ["O", 0.6601, 0.1145, 0.487], ["O", 0.3548, 0.4783, 0.5752], ["Hf", 0.436, 0.7713, 0.6336], ["O", 0.1213, 0.9227, 0.671], ["O", 0.786, 0.7713, 0.8899], ["Hf", 0.6685, 0.624, 0.904], ["O", 0.2577, 0.652, 0.7535], ["O", 0.012, 0.1838, 0.9444], ["O", 0.3116, 0.299, 0.8635], ["O", 0.8668, 0.4776, 0.6081], ["O", 0.1075, 0.5836, 0.9763], ["Hf", 0.3794, 0.1338, 0.8958], ["O", 0.0059, 0.8161, 0.951], ["Hf", 0.1581, 0.011, 0.8097], ["O", 0.6677, 0.4237, 0.5693], ["O", 0.2185, 0.3779, 0.7827], ["O", 0.6955, 0.3043, 0.7529], ["Hf", 0.3661, 0.1273, 0.6186]]}, "structure_after_r2scan": {"lattice_angstrom": [[10.9, 0.0, 0.0], [0.0, 10.9, 0.0], [0.0, 0.0, 30.031]], "sites_fractional": [["Ga", 0.0198, 0.0348, 0.4483], ["Ga", 0.2313, 0.2541, 0.4581], ["Ga", 0.9443, 0.4715, 0.4605], ["Ga", 0.2736, 0.7458, 0.4614], ["Ga", 0.4666, 0.9697, 0.4479], ["Ga", 0.7443, 0.2302, 0.453], ["Ga", 0.5282, 0.5151, 0.4543], ["Ga", 0.7245, 0.7453, 0.4601], ["P", 0.1095, 0.3811, 0.4124], ["P", 0.3724, 0.1365, 0.4125], ["P", 0.1252, 0.8667, 0.4153], ["P", 0.3796, 0.6209, 0.4096], ["P", 0.6278, 0.3694, 0.4084], ["P", 0.8755, 0.1275, 0.4023], ["P", 0.6209, 0.874, 0.4077], ["P", 0.8655, 0.6274, 0.4136], ["Ga", 0.0024, 0.2547, 0.3616], ["Ga", 0.2469, 0.9985, 0.3668], ["Ga", 0.9994, 0.7473, 0.3669], ["Ga", 0.2472, 0.5006, 0.3657], ["Ga", 0.5003, 0.2509, 0.3638], ["Ga", 0.7474, 0.9971, 0.3623], ["Ga", 0.4975, 0.7469, 0.3631], ["Ga", 0.7504, 0.4993, 0.3647], ["P", 0.125, 0.125, 0.3176], ["P", 0.375, 0.375, 0.3176], ["P", 0.125, 0.625, 0.3176], ["P", 0.375, 0.875, 0.3176], ["P", 0.625, 0.125, 0.3176], ["P", 0.875, 0.375, 0.3176], ["P", 0.625, 0.625, 0.3176], ["P", 0.875, 0.875, 0.3176], ["Ga", 0.0, 0.0, 0.2722], ["Ga", 0.25, 0.25, 0.2722], ["Ga", 0.0, 0.5, 0.2722], ["Ga", 0.25, 0.75, 0.2722], ["Ga", 0.5, 0.0, 0.2722], ["Ga", 0.75, 0.25, 0.2722], ["Ga", 0.5, 0.5, 0.2722], ["Ga", 0.75, 0.75, 0.2722], ["P", 0.125, 0.375, 0.2268], ["P", 0.375, 0.125, 0.2268], ["P", 0.125, 0.875, 0.2268], ["P", 0.375, 0.625, 0.2268], ["P", 0.625, 0.375, 0.2268], ["P", 0.875, 0.125, 0.2268], ["P", 0.625, 0.875, 0.2268], ["P", 0.875, 0.625, 0.2268], ["Ga", 0.0, 0.25, 0.1815], ["Ga", 0.25, 0.0, 0.1815], ["Ga", 0.0, 0.75, 0.1815], ["Ga", 0.25, 0.5, 0.1815], ["Ga", 0.5, 0.25, 0.1815], ["Ga", 0.75, 0.0, 0.1815], ["Ga", 0.5, 0.75, 0.1815], ["Ga", 0.75, 0.5, 0.1815], ["P", 0.125, 0.125, 0.1361], ["P", 0.375, 0.375, 0.1361], ["P", 0.125, 0.625, 0.1361], ["P", 0.375, 0.875, 0.1361], ["P", 0.625, 0.125, 0.1361], ["P", 0.875, 0.375, 0.1361], ["P", 0.625, 0.625, 0.1361], ["P", 0.875, 0.875, 0.1361], ["Ga", 0.0017, 0.9978, 0.0892], ["Ga", 0.2553, 0.2447, 0.0901], ["Ga", 0.0032, 0.4957, 0.0907], ["Ga", 0.2493, 0.7534, 0.0917], ["Ga", 0.4993, 0.0047, 0.0903], ["Ga", 0.7452, 0.2514, 0.0883], ["Ga", 0.5035, 0.4971, 0.0894], ["Ga", 0.755, 0.7459, 0.0924], ["P", 0.1214, 0.3577, 0.0456], ["P", 0.3867, 0.1351, 0.0392], ["P", 0.1379, 0.8817, 0.0422], ["P", 0.3681, 0.6208, 0.0476], ["P", 0.6273, 0.3809, 0.0356], ["P", 0.8695, 0.1211, 0.0418], ["P", 0.6234, 0.867, 0.0484], ["P", 0.8858, 0.6309, 0.0461], ["Ga", 0.9863, 0.2497, 0.9952], ["Ga", 0.2806, 0.9909, 0.995], ["Ga", 0.0341, 0.7327, 0.0005], ["Ga", 0.2362, 0.4975, 0.0052], ["Ga", 0.474, 0.2888, 0.987], ["Ga", 0.7349, 0.9952, 0.0028], ["Ga", 0.4891, 0.7511, 0.0056], ["Ga", 0.7872, 0.492, 0.9988], ["Hf", 0.2804, 0.473, 0.6418], ["O", 0.1183, 0.5317, 0.6095], ["Hf", 0.9554, 0.823, 0.8882], ["O", 0.0078, 0.2273, 0.6963], ["O", 0.1981, 0.0747, 0.5868], ["O", 0.2351, 0.7929, 0.6009], ["Hf", 0.4759, 0.3852, 0.5574], ["Hf", 0.6747, 0.1442, 0.7864], ["O", 0.4756, 0.4872, 0.7493], ["O", 0.4983, 0.2431, 0.9262], ["O", 0.9219, 0.4008, 0.9772], ["O", 0.5589, 0.769, 0.872], ["O", 0.7351, 0.4924, 0.854], ["O", 0.9615, 0.7869, 0.6163], ["O", 0.7432, 0.2886, 0.6658], ["Hf", 0.4415, 0.9263, 0.8132], ["O", 0.8832, 0.6341, 0.7739], ["O", 0.7248, 0.9689, 0.5895], ["Hf", 0.7087, 0.1308, 0.6303], ["O", 0.0692, 0.1674, 0.8442], ["O", 0.3765, 0.8566, 0.9754], ["Hf", 0.3553, 0.4564, 0.9022], ["O", 0.3087, 0.0921, 0.6871], ["O", 0.96, 0.3781, 0.8715], ["O", 0.8615, 0.9935, 0.8824], ["O", 0.764, 0.2572, 0.9199], ["O", 0.9808, 0.5017, 0.5203], ["Hf", 0.7925, 0.0164, 0.528], ["Hf", 0.2716, 0.6686, 0.8254], ["Hf", 0.4452, 0.6611, 0.7327], ["O", 0.8683, 0.0454, 0.6554], ["Hf", 0.4775, 0.008, 0.6949], ["O", 0.9485, 0.3964, 0.7746], ["O", 0.7693, 0.2166, 0.837], ["O", 0.1539, 0.1104, 0.4776], ["Hf", 0.793, 0.8731, 0.643], ["O", 0.1981, 0.3229, 0.5148], ["O", 0.643, 0.9627, 0.6701], ["Hf", 0.8394, 0.3731, 0.5544], ["O", 0.9328, 0.1072, 0.4971], ["O", 0.406, 0.2788, 0.7292], ["O", 0.1053, 0.5323, 0.8133], ["Hf", 0.5625, 0.349, 0.6956], ["Hf", 0.1357, 0.3424, 0.8412], ["O", 0.5152, 0.039, 0.7591], ["O", 0.7922, 0.568, 0.9434], ["O", 0.3191, 0.637, 0.8993], ["O", 0.9227, 0.5009, 0.6962], ["O", 0.4247, 0.9638, 0.6249], ["O", 0.997, 0.2906, 0.5687], ["O", 0.4814, 0.977, 0.8897], ["Hf", 0.6779, 0.9262, 0.8852], ["O", 0.3819, 0.8356, 0.6971], ["O", 0.5337, 0.1737, 0.6603], ["O", 0.7623, 0.206, 0.5728], ["O", 0.8285, 0.355, 0.4852], ["Hf", 0.9032, 0.5194, 0.8248], ["O", 0.5421, 0.4742, 0.8997], ["Hf", 0.0765, 0.1516, 0.5403], ["O", 0.493, 0.4307, 0.6377], ["Hf", 0.4062, 0.3555, 0.7907], ["Hf", 0.0988, 0.9128, 0.6072], ["O", 0.5363, 0.2581, 0.8258], ["O", 0.778, 0.6843, 0.6516], ["O", 0.3213, 0.0664, 0.8327], ["O", 0.0809, 0.8722, 0.8453], ["O", 0.3552, 0.6241, 0.6704], ["Hf", 0.0005, 0.5016, 0.9262], ["O", 0.3143, 0.8313, 0.8562], ["O", 0.9842, 0.9973, 0.565], ["O", 0.4554, 0.4121, 0.4948], ["O", 0.5448, 0.6917, 0.9513], ["O", 0.4278, 0.7351, 0.7941], ["O", 0.047, 0.9013, 0.7579], ["O", 0.61, 0.7306, 0.733], ["O", 0.2812, 0.9146, 0.7719], ["O", 0.8309, 0.1231, 0.7492], ["O", 0.5483, 0.6906, 0.6113], ["O", 0.1204, 0.1118, 0.7514], ["O", 0.1823, 0.437, 0.7044], ["Hf", 0.7756, 0.6763, 0.7206], ["O", 0.2688, 0.0669, 0.9403], ["Hf", 0.1611, 0.4954, 0.5381], ["O", 0.6799, 0.9794, 0.9484], ["O", 0.4449, 0.2141, 0.571], ["Hf", 0.8628, 0.3184, 0.7179], ["Hf", 0.6514, 0.3252, 0.8773], ["O", 0.6662, 0.513, 0.6915], ["Hf", 0.0736, 0.5416, 0.7412], ["O", 0.1622, 0.4405, 0.903], ["Hf", 0.9086, 0.1775, 0.8873], ["Hf", 0.657, 0.5487, 0.6243], ["Hf", 0.2138, 0.2399, 0.7141], ["Hf", 0.9666, 0.0348, 0.7153], ["O", 0.9708, 0.6288, 0.8784], ["O", 0.3528, 0.503, 0.8304], ["O", 0.6348, 0.9875, 0.8247], ["O", 0.0703, 0.6829, 0.6952], ["Hf", 0.1793, 0.8296, 0.7214], ["O", 0.3748, 0.8695, 0.4809], ["O", 0.2113, 0.6304, 0.501], ["O", 0.8452, 0.8464, 0.7085], ["O", 0.2655, 0.2892, 0.6457], ["O", 0.627, 0.6255, 0.4815], ["O", 0.7904, 0.8584, 0.4984], ["O", 0.3531, 0.411, 0.9695], ["Hf", 0.9696, 0.6086, 0.6386], ["Hf", 0.4115, 0.7969, 0.9114], ["O", 0.677, 0.1078, 0.4873], ["O", 0.3251, 0.4817, 0.5763], ["Hf", 0.3973, 0.7816, 0.629], ["O", 0.103, 0.9426, 0.6731], ["O", 0.7777, 0.7684, 0.8825], ["Hf", 0.6613, 0.6235, 0.9014], ["O", 0.2282, 0.6653, 0.7572], ["O", 0.009, 0.1813, 0.9413], ["O", 0.3092, 0.2955, 0.8667], ["O", 0.8468, 0.5068, 0.6037], ["O", 0.1127, 0.5906, 0.9743], ["Hf", 0.3731, 0.1294, 0.8947], ["O", 0.9939, 0.8146, 0.9502], ["Hf", 0.1495, 0.0091, 0.8073], ["O", 0.6498, 0.4386, 0.5678], ["O", 0.2254, 0.3161, 0.782], ["O", 0.6749, 0.3013, 0.7483], ["Hf", 0.3486, 0.1361, 0.6182]]}, "definitions": "The barrier for holes is the channel's valence edge less the insulator's, and that for electrons is the insulator's conduction edge less the channel's. By our own rule, the glass's valence edge passes over one filled level for every 20 anions, which in oxides usually puts it 0.2 to 0.7 eV under the highest, and with nitrogen can put it further. Its conduction edge passes over up to as many empty levels that are spread over fewer than ten atoms.", "run_times": ["r²SCAN and HSE06 on the channel's crystal in our DFT code (8 atoms): 15 s on 16 vCPUs (AMD EPYC).", "melt, quench and vibrations of the glass with PET-MAD, 6 runs (99 atoms): 858 to 1,550 s each on 4 vCPUs (AMD EPYC, Intel Xeon).", "r²SCAN relaxation of the glass in our DFT code, 6 runs (99 atoms): 121 to 575 s each on 16 vCPUs (AMD EPYC, Intel Xeon).", "levels of the glass in our DFT code, once with HSE06 and twice with dielectric-dependent PBE0, 6 runs (99 atoms): 457 to 883 s each on 16 vCPUs (AMD EPYC, Intel Xeon).", "melt and quench of the insulator on the channel with PET-MAD, 10 runs (214 atoms): 559 to 2,230 s each on 16 vCPUs (AMD EPYC, Intel Xeon).", "r²SCAN relaxation of the stack in our DFT code, 10 runs (214 atoms): 321 to 572 s each on 16 vCPUs (AMD EPYC, Intel Xeon)."]}